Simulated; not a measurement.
{"formula": "BaMgPdSn2", "space_group": "I-4m2", "property": "Mössbauer parameters", "of": {"nucleus": "119Sn"}, "method": {"name": "r²SCAN", "program": "dft", "known_error": "In our tests its isomer shifts missed 27 measured ones by 0.12 mm/s on average, and its splittings were typically a quarter off, and too large for tin(II)."}, "notes": ["The parameters are for atoms at rest. Velocities are for the γ ray of 23.87 keV. The splitting has the sign of eQVzz, for the excited level's tabulated quadrupole moment Q of −132 mb (Stone, IAEA, INDC(NDS)-0833, 2021).", "The isomer shift is against CaSnO₃ or SnO₂, from the density at the nucleus by a straight line that is fitted to the measured shifts of 27 sites. How well it ranks similar crystals hasn't been tested.", "Spin–orbit coupling is left out, which can move the gradients at and beside Sn. In our tests it moved some heavy elements' by next to nothing, and Bi's in Bi₂Se₃ by over half."], "structure": {"cell": {"a": 4.725, "c": 11.927}, "sites": [["Ba", "2a", 0, 0, 0], ["Mg", "2c", 0, 0.5, 0.25], ["Pd", "2d", 0, 0.5, 0.75], ["Sn", "4e", 0, 0, 0.3767]], "relaxed_in": "r²SCAN", "starting_structure": "a calculated one from the Alexandria database"}, "values": {"sites": {"Sn": {"isomer_shift_mm_per_s": 1.95, "quadrupole_splitting_mm_per_s": 1.15, "Vzz_1e21_V_per_m2": -12.7, "asymmetry": 0.74, "Vzz_axis": "at right angles to c"}}}, "ground_state": {"method": "r²SCAN", "program": "dft", "energy_above_hull_meV_per_atom": 82, "magnetic_order": "none"}, "notes_on_the_results": {"notes": ["By Löwdin's projections, Sn's valence shell holds 1.47 s and 3.18 p electrons, of which the p orbital along the axis of Vzz holds 1.23 electrons, and the two across it 0.98 each on average. These counts move charge from anions to cations, so they compare only between sites with like neighbours, and to about 0.03 electron. In our tests such counts followed large changes of a gradient, but not always those of about 10%. In a few test crystals an s electron was worth about +3.6 mm/s of shift, and a p electron −0.4."]}, "run_times": {"this_property": ["r²SCAN single point with electric field gradients, 2 runs (5 atoms): 39 s (3,087 k-points) and 48 s (1,600 k-points) on 4 vCPUs.", "r²SCAN single point (5 atoms, 864 k-points): 39 s on 4 vCPUs (Intel Xeon).", "Together these used 8.4 vCPU-minutes."]}}